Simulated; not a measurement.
{"formula": "NaBaMoF6", "space_group": "P312", "property": "orbital make-up of the electronic states", "method": {"name": "r²SCAN+U (U = 2.7 eV on Mo), with Löwdin's projections of the states", "program": "our DFT code", "known_error": "In our tests on eleven compounds of Cr to Ni, VASP's U, which acts on other orbitals than our DFT code's, gave the d states 1 to 9 points more of the valence edge, in one made the lowest empty state another band's, and moved the d states' centre up by up to 0.4 eV and the anion's p down by up to 0.6 in the five where those were compared, while another choice of orbitals often changes a share by 10 to 60% of itself."}, "notes": ["Our DFT code projects the states on free atoms' orbitals, made orthogonal by Löwdin's method, and our own script averages over energy, so counts and shares are approximate.", "A shell's centre is the mean energy of the middle 80% of its filled states, over all its element's atoms, and its marks are the means around their 10% and 90% points. Its count includes its share of the bonds, so a formally empty shell has one too.", "What a shell has below the lowest energy that is counted, as in the 2s bands of N, O and F, is left out, so its count can be short.", "Energies are from the valence-band top, and states are counted down to −12 eV, or −17 for Ba 5p. A shell may have gaps between its marks, so its centre is a mean and needn't be a level. Weight in a distant band can pull a mark far out, and the centre too.", "The U lowers the filled states of the shell that it acts on and raises the empty ones, so these figures depend on its size.", "The shares of the highest filled and the lowest empty state are means over any states that are degenerate with them. Those within 0.3 eV can differ, since a flatter band nearby can outweigh that state.", "The empty d shell of Ba is projected on for the shares, and not for the counts.", "The d shell of Ba is wide enough to take in part of the neighbours' states, so its weight in the filled states can be too high.", "These states are calculated without spin–orbit coupling, which would split Ba 5p.", "The remaining notes are on the crystal's structure and ground state.", "The gap in r²SCAN+U may be too narrow, but a U on Mo or W can also open a gap in a crystal that is really a metal.", "r²SCAN+U can choose the wrong magnetic order, or give one to a crystal that really has none."], "caution": "Some of these results are doubtful; see the notes after them.", "structure": {"cell": {"a": 5.726, "c": 5.5}, "sites": [["Na", "1a", 0, 0, 0], ["Ba", "1d", "1/3", "2/3", 0.5], ["Mo", "1e", "2/3", "1/3", 0], ["F", "6l", 0.3609, 0.0409, 0.7893]], "relaxed_in": "r²SCAN+U (U = 2.7 eV on Mo)", "starting_structure": "a calculated one from the Alexandria database"}, "values": {"filled_shells": {"Ba 5p": {"electrons_per_atom": 5.9, "centre_eV": -11.23, "lower_mark_eV": -11.3, "upper_mark_eV": -10.0}, "Mo 4d": {"electrons_per_atom": 3.8, "centre_eV": -2.35, "lower_mark_eV": -5.4, "upper_mark_eV": 0.0}, "F 2p": {"electrons_per_atom": 5.7, "centre_eV": -4.1, "lower_mark_eV": -5.3, "upper_mark_eV": -3.3}}, "shares_within_0.3_eV_of_the_valence_band_top_percent": {"Mo 4d": 69, "F 2p": 28, "Ba 5d": 1, "the rest": 2}, "shares_within_0.3_eV_of_the_conduction_band_bottom_percent": {"F 2p": 1, "the rest": 98}, "shares_of_the_highest_filled_state_percent": {"Mo 4d": 67, "F 2p": 30, "Ba 5d": 1, "the rest": 2}, "shares_of_the_lowest_empty_state_percent": {"the rest": 100}, "other_spins_edge_below_the_valence_band_top_eV": 3.18, "other_spins_edge_above_the_conduction_band_bottom_eV": 0.23, "top_and_bottom_have_opposite_spins": false}, "ground_state": {"method": "r²SCAN+U", "program": "our DFT code", "energy_above_hull_meV_per_atom": 8, "magnetic_order": "ferromagnetic", "kind_of_order_is_decided_in_this_method": false}, "notes_on_the_results": {"notes": ["The highest energy at which Ba 5p holds most of the states is −11.15 eV, and the next band begins 5.50 eV above that.", "The rest of the states lies in shells that aren't named, such as most elements' outer s, or in no orbital, as between the atoms. At the conduction-band bottom it is so large that the named shells are a poor description. Most metals' empty p shells aren't projected on, so their neighbours' counts and shares take in part of that weight.", "The remaining notes are on the crystal's structure and ground state.", "The magnetic order is undecided, since the lowest states are too close to rank with confidence.", "The gap depends on the order: in r²SCAN+U and on the same k-points, another state, with opposed spins and no net moment, has a gap that is 0.14 eV wider."]}, "run_times": {"this_property": ["Our DFT code, r²SCAN+U single point with density of states, 2 runs (9 atoms, 5×5×5 k-mesh, 1,210-point k-mesh for the density of states, spin-polarised): 38 to 40 s each on 16 vCPUs (Intel Xeon).", "Of these, the runs added for the analysis of the shells (methods run: r²SCAN+U) used 10 vCPU-minutes.", "Of these, the runs added for the analysis of the band edges (methods run: r²SCAN+U) used 11 vCPU-minutes.", "A calculation may also rest on runs that weren't added for it."]}}